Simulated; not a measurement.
{"property": "binding of a point defect to a dislocation", "host": "Si", "host_structure": "diamond-cubic", "dislocation": "Lomer edge dislocation", "burgers_vector": "1/2⟨110⟩, 3.85 Å long", "line": "⟨110⟩", "glide_plane": "{001}", "form": "5/7 ring (rings as seen along the line)", "defect": "interstitial Ge", "series": ["Interstitials at the Lomer edge dislocation in Si, by defect", "Interstitial Ge at the dislocations of Si, by dislocation", "Interstitial Ge at the Lomer edge dislocation in diamond-cubic elements, by host"], "definition": "The defect's energy in the perfect crystal less that at its best place found at the core, each over the same cell without it, so that a positive value means attraction. The defect is defined by the atoms added and removed, and may take any shape. The main value has the Fermi level at the middle of each method's own gap, and on each side the charge that HSE06 makes stable there, among those found. The cores' own bands keep their filling.", "cell": "A periodic cell of 560 atoms, 15.4 Å long along the line, has two straight dislocations of opposite sign. Each lies 19 Å from the nearest other, and the cell was strained to cancel its mean stress, except along the line. One dislocation takes the defect.", "method": "Plane-wave PAW DFT in our DFT code, at 0 K, with no vibrations or spin–orbit coupling. Every run has a cutoff of 330 eV (the middle of its fade, and below the program's default for many elements) and Gaussian smearing of 0.01 eV. r²SCAN relaxed the structures, at its own lattice. The values in HSE06 and a dielectric-dependent r²SCAN hybrid (8.5% exact exchange, which is 1/ε∞ in r²SCAN) are single points on those. Each supercell's energy follows our DFT code's search for lower electronic states, magnetic ones included. The reference is a perfect supercell of 576 atoms with the same length along the line. Forces are under 0.02 eV/Å, at the k-point (¼, ¼, ¼). Charged cells have Kumagai and Oba's correction, with r²SCAN's static permittivity (a mean of 11.7), and the two cells are aligned by the potential at the atoms farthest from the cores. A charge counts only where our own test finds its carriers bound to the defect, and not spread through the cell or along a core. A carrier that only a hybrid's own relaxation would trap is missed.", "search": "At the core the learned potential PET-MAD made 96 relaxations, from unlike hollows and other places and from random leaps. At each charge of the main search another learned potential relaxed 76 starts. In 88 more in all, the interstitial had changed places with a near atom. DFT relaxed 13 structures: the lowest of those, and at other charges its own lowest. The perfect crystal was searched likewise, with 27 in DFT.", "known_errors": "This kind of calculation missed its small check against measurements. In Si, r²SCAN binds neutral O 44% and neutral B 90% more strongly than measured, and neutral Au 53% more weakly, though measurements average over sites. A weaker check of sites, mostly against images of nitride alloys, passed with 9 of 10: in eight cases in GaN, AlN and diamond (four from one experiment) r²SCAN puts the solute on the observed side of the core, as its size alone would, and in GaN it picks the dislocation that gathers more Al, but not the one that gathers more Mg. Binding energies in other hosts, and the charge levels, are unchecked. In 15 repeats, a cell with 1.8 times the atoms changed r²SCAN's binding by 0.025 eV (3%) on average, and by up to 0.08 eV (20%) for a charged dopant in GaAs. In 5, a longer line changed it by 0.016 eV (1%) on average. In 29 random cases, two searches from different seeds, one twice as wide and neither with exchanges of atoms, gave main values within 0.05 eV in 25. For a vacancy and an interstitial in SiC they differed by 0.6 and 0.7 eV (19 and 66%). In 6 cases the energy at some charge differed by over 0.1 eV, so the other charges and the levels are less sure. On 67 bindings in 14 semiconductors, r²SCAN in VASP differed by 0.024 eV (2%) on average, and at most by 0.18 eV (43%), for Cu in InP. That leaves out five in which VASP ended in another spin state, and those in which it gave no value. In 58 tests of r²SCAN, PBEsol and RPBE on small cells, these settings gave forces within 0.5% of those at 600 eV with the default cores.", "doubts": ["Some of these results are doubtful; see the notes after them."], "charge": {"at_the_core": 0, "in_the_perfect_crystal": 2}, "binding_energy_eV": {"r²SCAN": 2.38, "HSE06": 2.38, "dielectric-dependent r²SCAN hybrid": 2.46}, "agreement": "All find attraction. They span 0.08 eV, or 3% of their mean size.", "by_charge": {"+2": {"r²SCAN at the core": "leaves holes in a band", "r²SCAN in the perfect crystal": "5 Si at 2.40–2.81 Å, 0.0 μB"}, "+1": {"r²SCAN at the core": "not calculated", "r²SCAN in the perfect crystal": "4 Si at 2.39–2.43 Å, 1.0 μB"}, "0": {"r²SCAN at the core": "2 Si at 2.36–2.41 Å, 0.0 μB", "r²SCAN in the perfect crystal": "7 Si at 2.37–2.89 Å, 0.0 μB", "binding_eV": {"r²SCAN": 2.48, "HSE06": 2.49}}, "−1": {"r²SCAN at the core": "2 Si at 2.36 Å, 1.0 μB", "r²SCAN in the perfect crystal": "5 Si at 2.33–2.83 Å, 1.0 μB", "binding_eV": {"r²SCAN": 2.88, "HSE06": 2.91}}, "−2": {"r²SCAN at the core": "leaves electrons in a band", "r²SCAN in the perfect crystal": "4 Si at 2.39–2.40 Å, 0.0 μB, and metastable, as freeing carriers to a band gains 0.23 eV"}}, "charge_levels": {"about": "Transitions between the charges that count, in eV above the perfect crystal's valence edge, so with no shallow, hydrogen-like ones. HSE06 has only the charges that r²SCAN makes stable, or nearly so, in or near its gap, at the core or in the crystal. The core's are given only within the window in which the clean core stays neutral, as judged by the clean array's bands and by opening a bond to trap two carriers.", "r²SCAN": {"crystal's_gap": 0.77, "in_the_perfect_crystal": {"+2/0": 0.44}, "window": [0.21, 0.54], "at_the_core": {"0/−1": 0.41}, "binding_eV_with_the_Fermi_level_at_the_window's_ends": [2.02, 2.61]}, "HSE06": {"crystal's_gap": 1.15, "in_the_perfect_crystal": {"+2/0": 0.63}, "window": [0.23, 0.93], "at_the_core": {"0/−1": 0.74}, "binding_eV_with_the_Fermi_level_at_the_window's_ends": [1.69, 2.68]}}, "by_place": {"about": "r²SCAN's binding at each unlike place that it relaxed, with the charge 0 there and in the perfect crystal. ", "columns": ["x from the core's middle (Å)", "y", "the clean site's volume (% over the crystal's)", "nearest atoms", "binding (eV)"], "rows": [[-0.6, -1.1, 9.0, "2 Si at 2.36–2.41 Å", 2.48], [0.6, -1.8, 12.8, "2 Si at 2.33–2.42 Å", 2.39], [0.0, -3.0, 13.6, "5 Si at 2.50–2.98 Å", 2.22], [0.5, -3.2, 11.0, "4 Si at 2.41–2.46 Å", 2.17], [-1.8, 2.4, -4.7, "4 Si at 2.33–2.39 Å", 1.96]]}, "structures_in_r²SCAN": {"about": "Of the main states. Atoms are given in Å from the guest, with z along the line, and at the core y normal to {001}. The crystal's nearest neighbours are 2.36 Å apart. An interstitial's clean site is the six nearest atoms of the clean cell. A Löwdin charge depends on its basis, and suits only a comparison of the two places.", "clean_core": {"period_ang": 3.85, "in_7.70_ang_of_line": {"rings_of_3_4_5_or_7_atoms": {"5": 4, "7": 4}, "atoms_without_their_four_usual_neighbours": {}}, "shortest_and_longest_bonds_ang": {"Si–Si": [2.27, 2.56]}, "least_and_greatest_bond_angle_deg": [96, 129]}, "at_the_core": {"ang_from_the_core's_middle": 1.2, "side": "away from the extra half-plane (stretched)", "clean_site's_Voronoi_volume_percent_over_the_crystal's": 9.0, "electron's_potential_energy_at_the_clean_site_over_the_far_atoms'_eV": -0.29, "nearest_atoms": "2 Si at 2.36–2.41 Å", "host_atoms_that_moved_over_0.3_bonds": 0, "Lowdin_charge_e": 0.04, "moment_added_to_the_cell_muB": 0.0, "atoms": ["Ge 0.00 0.00 0.00", "Si -2.31 -0.48 0.00", "Si 1.09 -2.15 0.00", "Si -0.66 2.33 1.92", "Si -0.66 2.33 -1.92", "Si -2.34 0.72 2.00", "Si -2.34 0.72 -2.00", "Si 3.12 -0.85 0.00", "Si 1.73 2.31 1.92", "Si 1.73 2.31 -1.93", "Si -1.14 3.59 0.00", "Si 3.26 0.56 1.92", "Si 3.26 0.56 -1.92", "Si 0.65 -3.47 -1.95", "Si 0.65 -3.47 1.94", "Si 2.22 3.56 0.00"]}, "in_the_perfect_crystal": {"nearest_atoms": "5 Si at 2.40–2.81 Å", "host_atoms_that_moved_over_0.3_bonds": 1, "Lowdin_charge_e": -0.04, "moment_added_to_the_cell_muB": 0.0, "charge_correction_eV": 0.24, "atoms": ["Ge 0.00 0.00 0.00", "Si 1.12 -0.87 -1.93", "Si -0.03 2.39 0.06", "Si -2.33 -0.82 -0.01", "Si 1.18 -0.82 2.01", "Si -1.14 -1.63 1.99", "Si -0.03 -0.04 -3.81", "Si -1.15 3.11 -1.88", "Si 2.21 3.11 0.06", "Si 3.32 -0.04 -1.88", "Si 1.09 -3.21 -1.88", "Si -1.15 3.12 1.99", "Si -3.43 -0.01 -1.95", "Si 3.41 -0.02 1.99", "Si -0.01 -0.02 3.96", "Si -3.42 -0.02 1.99", "Si -2.29 -3.24 0.03", "Si 1.12 -3.24 1.99"]}}, "notes_on_the_results": {"doubts": ["So whatever happens over about 5 Å from a core may owe more to the cell than to a lone dislocation."]}, "run_times": ["r²SCAN relaxation of the host alone in the dipole's cell, with a search for lower electronic states, in our DFT code (560 atoms): 302 s on 32 vCPUs (AMD EPYC).", "a search of a defect's sites and shapes, with the learned potential PET-MAD, 2 runs (560 to 576 atoms): 494 to 755 s each on 16 vCPUs (AMD EPYC).", "r²SCAN relaxation of the defect in the dipole's cell, with a search for lower electronic states, in our DFT code, 13 runs (561 atoms): 34 to 105 s each on one H100.", "relaxations with a learned potential, and not DFT, 15 runs (561 to 577 atoms): 6 to 24 s each on one shared H100.", "HSE06 single point of the defect in the dipole's cell, with a search for lower electronic states, in our DFT code, 2 runs (561 atoms): 45 to 49 s each on one H100.", "HSE06 single point of the host alone in the dipole's cell, with a search for lower electronic states, in our DFT code (560 atoms): 49 s on one H100.", "r²SCAN relaxation of carriers that the clean core traps, in the dipole's cell, with a search for lower electronic states, in our DFT code, 2 runs (560 atoms): 529 to 591 s each on 32 vCPUs (AMD EPYC).", "dielectric-dependent r²SCAN hybrid single point of the defect in the dipole's cell, with a search for lower electronic states, in our DFT code (561 atoms): 60 s on one H100.", "dielectric-dependent r²SCAN hybrid single point of the host alone in the dipole's cell, with a search for lower electronic states, in our DFT code (560 atoms): 56 s on one H200.", "r²SCAN relaxation of the host alone in the perfect supercell, with a search for lower electronic states, in our DFT code (576 atoms): 321 s on 32 vCPUs (AMD EPYC).", "r²SCAN relaxation of the defect in the perfect supercell, with a search for lower electronic states, in our DFT code, 27 runs (577 atoms): 28 to 135 s each on one H100.", "HSE06 single point of the defect in the perfect supercell, with a search for lower electronic states, in our DFT code, 5 runs (577 atoms): 47 to 461 s each on one H100.", "HSE06 single point of the host alone in the perfect supercell, with a search for lower electronic states, in our DFT code (576 atoms): 47 s on one H100.", "dielectric-dependent r²SCAN hybrid single point of the defect in the perfect supercell, with a search for lower electronic states, in our DFT code (577 atoms): 61 s on one H100.", "dielectric-dependent r²SCAN hybrid single point of the host alone in the perfect supercell, with a search for lower electronic states, in our DFT code (576 atoms): 56 s on one H200."]}